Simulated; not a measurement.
{"formula": "Zr3Rh2Au", "space_group": "P4/mmm", "property": "orbital make-up of the electronic states", "method": {"name": "r²SCAN, with Löwdin's projections of the states", "program": "our DFT code", "known_error": "In our tests on 61 crystals, our DFT code and VASP agreed within 0.05 eV on a centre and 1 point on a share nine times in ten, but another choice of orbitals often changes a share by 10 to 60% of itself, and typically moves a centre by 0.1 eV, or by 0.3 for an early metal's d and 0.7 for a metal's p."}, "notes": ["Our DFT code projects the states on free atoms' orbitals, made orthogonal by Löwdin's method, and our own script averages over energy, so counts and shares are approximate.", "A shell's centre is the mean energy of the middle 80% of its filled states, over all its element's atoms, and its marks are the means around their 10% and 90% points. Its count includes its share of the bonds, so a formally empty shell has one too.", "Energies are from the Fermi level, and states are counted down to −12 eV, or −17 for Zr 4d. A shell may have gaps between its marks, so its centre is a mean and needn't be a level. Weight in a distant band can pull a mark far out, and the centre too.", "Densities of states are of both spins, and are converged to about 5%, except beside narrow peaks and in dips. Those at the Fermi level are averaged over about 0.1 eV, so beside a steep edge they take in its tail.", "The rest of the states lies in shells that aren't named, such as most elements' outer s, or in no orbital, as between the atoms. Most metals' empty p shells aren't projected on, so their neighbours' counts and shares take in part of that weight.", "These states are calculated without spin–orbit coupling, which would split Au 5d."], "values": {"filled_shells": {"Zr 4d": {"electrons_per_atom": 3.0, "centre_eV": -2.72, "lower_mark_eV": -5.2, "upper_mark_eV": -0.3}, "Rh 4d": {"electrons_per_atom": 8.3, "centre_eV": -3.27, "lower_mark_eV": -4.5, "upper_mark_eV": -1.6}, "Au 5d": {"electrons_per_atom": 9.5, "centre_eV": -5.25, "lower_mark_eV": -6.0, "upper_mark_eV": -3.7}}, "states_at_the_fermi_level_per_eV_per_atom": 0.9, "mean_states_per_eV_per_atom_in_ranges_from_the_fermi_level": {"−1.5 to 0 eV": 0.58, "−0.3 to 0 eV": 0.85, "0 to 0.3 eV": 1.1, "0 to 1.5 eV": 1.16}, "shares_at_the_fermi_level_percent": {"Zr 4d": 62, "Rh 4d": 23, "Au 5d": 3, "the rest": 13}, "states_at_the_fermi_level_per_eV_per_atom_of_its_element": {"Zr 4d": 1.11, "Rh 4d": 0.62, "Au 5d": 0.15}}, "structure": {"cell": {"a": 3.258, "c": 10.408}, "sites": [["Zr", "1a", 0, 0, 0], ["Zr", "2g", 0, 0, 0.3171], ["Rh", "2h", 0.5, 0.5, 0.1559], ["Au", "1d", 0.5, 0.5, 0.5]], "relaxed_in": "r²SCAN", "starting_structure": "a calculated one from the Alexandria database"}, "ground_state": {"method": "r²SCAN", "program": "our DFT code", "energy_above_hull_meV_per_atom": 88, "magnetic_order": "none"}, "notes_on_the_results": {"notes": ["Within 1.5 eV of the Fermi level the density of states, per eV and atom and averaged over about 0.1 eV, is highest (1.31) at +1.30 eV. Within 1.5 eV of the Fermi level it is lowest (0.27) at −1.25 eV."]}, "run_times": {"this_property": ["Our DFT code, r²SCAN single point with density of states (6 atoms, 484 k-points, 2,800-point k-mesh for the density of states): 24 s on 4 vCPUs (AMD EPYC)."]}}